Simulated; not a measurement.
{"formula": "ScHfCu2Sn2", "space_group": "P3m1", "property": "Mössbauer parameters", "of": {"nucleus": "119Sn"}, "method": {"name": "r²SCAN", "program": "dft", "known_error": "In our tests its isomer shifts missed 27 measured ones by 0.12 mm/s on average, and its splittings were typically a quarter off, and too large for tin(II)."}, "notes": ["The parameters are for atoms at rest. Velocities are for the γ ray of 23.87 keV. The splitting has the sign of eQVzz, for the excited level's tabulated quadrupole moment Q of −132 mb (Stone, IAEA, INDC(NDS)-0833, 2021). A site's number counts its element's sites in the structure's order.", "The isomer shift is against CaSnO₃ or SnO₂, from the density at the nucleus by a straight line that is fitted to the measured shifts of 27 sites. How well it ranks similar crystals hasn't been tested.", "Spin–orbit coupling is left out, which can move the gradients at and beside Hf and Sn. In our tests it moved some heavy elements' by next to nothing, and Bi's in Bi₂Se₃ by over half."], "structure": {"cell": {"a": 4.41, "c": 6.665}, "sites": [["Sc", "1a", 0, 0, 0], ["Hf", "1a", 0, 0, 0.4994], ["Cu", "1b", "1/3", "2/3", 0.1754], ["Cu", "1c", "2/3", "1/3", 0.6624], ["Sn", "1b", "1/3", "2/3", 0.7617], ["Sn", "1c", "2/3", "1/3", 0.2569]], "relaxed_in": "r²SCAN", "starting_structure": "a calculated one from the Open Quantum Materials Database"}, "values": {"sites": {"Sn1": {"isomer_shift_mm_per_s": 1.54, "quadrupole_splitting_mm_per_s": -0.26, "Vzz_1e21_V_per_m2": 3.1, "asymmetry": 0, "Vzz_axis": "along c (towards a neighbouring Cu)"}, "Sn2": {"isomer_shift_mm_per_s": 1.53, "quadrupole_splitting_mm_per_s": -0.52, "Vzz_1e21_V_per_m2": 6.26, "asymmetry": 0, "Vzz_axis": "along c (towards a neighbouring Cu)"}}, "mean_isomer_shift_mm_per_s": 1.54}, "ground_state": {"method": "r²SCAN", "program": "dft", "energy_above_hull_meV_per_atom": 14, "magnetic_order": "none"}, "notes_on_the_results": {"notes": ["By Löwdin's projections, Sn1's valence shell holds 1.38 s and 3.44 p electrons, of which the p orbital along the axis of Vzz holds 1.12 electrons, and the two across it 1.16 each on average; Sn2's valence shell holds 1.38 s and 3.45 p electrons, of which the p orbital along the axis of Vzz holds 1.10 electrons, and the two across it 1.17 each on average. These counts move charge from anions to cations, so they compare only between sites with like neighbours, and to about 0.03 electron. In our tests an imbalance of under 0.2 electron followed the gradient poorly. In a few test crystals an s electron was worth about +3.6 mm/s of shift, and a p electron −0.4."]}, "run_times": {"this_property": ["r²SCAN single point with electric field gradients (6 atoms, 4,500 k-points): 44 s on 16 vCPUs (AMD EPYC).", "r²SCAN single point with electric field gradients (6 atoms, 2,250 k-points): 68 s on 4 vCPUs (AMD EPYC).", "r²SCAN single point (6 atoms, 972 k-points): 49 s on 4 vCPUs (AMD EPYC).", "Together these used 20 vCPU-minutes."]}}